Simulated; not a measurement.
{"formula": "Al17O21N3", "space_group": "P1", "property": "point defect", "of": {"defect": "O on N's site", "site": ["N", "1a", 0.8615, 0.0944, 0.8359]}, "method": {"name": "r²SCAN supercell at one k-point, searched from several starting structures in PBEsol, relaxed in VASP, given its energies by single points in our DFT code, corrected for its size, and set against HSE06's band edges", "program": "VASP 6.6.1 for the supercells' structures, with our DFT code for their energies, our DFT code for the band edges and the permittivity, and pydefect 0.10.1 for the correction", "known_error": "This sort of defect wasn't checked systematically, but donors' levels deeper than 0.1 eV were 0.4 eV from measured ones on average, and anion vacancies' 0.6 eV; formation energies were 0.5 eV off for Schottky and Frenkel pairs, nearly all in halides, and a like calculation of neutral oxygen vacancies was 0.8 eV off. All those tests but the oxygen vacancies' had VASP's energies for the supercells, and not our DFT code's. The cells weren't relaxed again in our DFT code, which would usually change the energies only slightly."}, "notes": ["The remaining notes are on the crystal's structure and ground state.", "The gap in r²SCAN is typically 20 to 30% too narrow, by our tests."], "caution": "Some of these results are doubtful; see the notes after them.", "values": {"host_band_gap_eV": 5.87, "stable_charges": [1, 0], "further_charges_may_be_stable": true, "transition_levels": [{"charges": "+1/0", "above_valence_band_eV": null, "below_conduction_band_eV": null}], "formation_energy_with_fermi_level_at_valence_band_top_eV": {"+1": -4.09, "0": null, "-1": 7.72}, "formation_energy_with_fermi_level_in_mid_gap_eV": -1.16, "growth_for_these_energies": {"favours_the_defect": "most", "chemical_potentials_from_elements_at_0_K_eV": {"O": -5.51, "N": -3.26}, "in_equilibrium_with": ["the phases into which the crystal would decompose, in its place", "elemental Al", "solid AlN from the Materials Project", "solid Al₂O₃ from the Materials Project"]}, "opposite_growth": {"chemical_potentials_from_elements_at_0_K_eV": {"O": -4.03, "N": -1.03}, "in_equilibrium_with": ["the phases into which the crystal would decompose, in its place", "N₂ gas at 1000 K and 1 bar", "solid AlN from the Materials Project", "solid Al₂O₃ from the Materials Project"], "adds_to_formation_energy_eV": 0.74}}, "structure": {"cell": {"a": 5.656, "b": 7.923, "c": 9.643, "alpha": 66.24, "beta": 73, "gamma": 89.6}, "sites": [["Al", "1a", 0, 0, 0], ["Al", "1a", 0.0035, 0.9971, 0.5058], ["Al", "1a", 0.0824, 0.7012, 0.8335], ["Al", "1a", 0.1705, 0.1707, 0.6706], ["Al", "1a", 0.1809, 0.6571, 0.1637], ["Al", "1a", 0.2632, 0.6252, 0.5082], ["Al", "1a", 0.3358, 0.3366, 0.8489], ["Al", "1a", 0.3517, 0.3309, 0.3306], ["Al", "1a", 0.419, 0.0327, 0.1677], ["Al", "1a", 0.5026, 0.9963, 0.5072], ["Al", "1a", 0.5951, 0.9652, 0.8413], ["Al", "1a", 0.6521, 0.6619, 0.6833], ["Al", "1a", 0.6692, 0.6589, 0.1627], ["Al", "1a", 0.744, 0.3687, 0.505], ["Al", "1a", 0.8243, 0.3295, 0.8465], ["Al", "1a", 0.8287, 0.8228, 0.3447], ["Al", "1a", 0.9233, 0.294, 0.1779], ["O", "1a", 0.0096, 0.2475, 0.0021], ["O", "1a", 0.0145, 0.2391, 0.5029], ["O", "1a", 0.1456, 0.904, 0.1723], ["O", "1a", 0.1682, 0.4164, 0.1891], ["O", "1a", 0.1678, 0.4046, 0.6833], ["O", "1a", 0.1694, 0.9242, 0.6612], ["O", "1a", 0.3206, 0.089, 0.843], ["O", "1a", 0.3272, 0.0814, 0.3427], ["O", "1a", 0.338, 0.5754, 0.8327], ["O", "1a", 0.3429, 0.5828, 0.3256], ["O", "1a", 0.4944, 0.7577, 0.0202], ["O", "1a", 0.504, 0.2407, 0.9958], ["O", "1a", 0.6619, 0.4175, 0.6837], ["O", "1a", 0.6679, 0.4205, 0.1813], ["O", "1a", 0.6804, 0.9111, 0.6662], ["O", "1a", 0.6897, 0.9046, 0.1726], ["O", "1a", 0.8415, 0.0676, 0.3468], ["O", "1a", 0.8399, 0.5764, 0.8219], ["O", "1a", 0.8477, 0.5951, 0.326], ["O", "1a", 0.9982, 0.7589, 0.5003], ["O", "1a", 1.0001, 0.7455, 0.0138], ["N", "1a", 0.4823, 0.2355, 0.5063], ["N", "1a", 0.5239, 0.7585, 0.506], ["N", "1a", 0.8615, 0.0944, 0.8359]], "relaxed_in": "r²SCAN", "starting_structure": "a calculated one from the Materials Project"}, "ground_state": {"method": "r²SCAN", "program": "our DFT code", "energy_above_hull_meV_per_atom": 52, "magnetic_order": "none"}, "notes_on_the_results": {"notes": ["Charges from +1 to −1 were calculated, in a supercell of 82 atoms whose images lie 9.6 Å apart. There, at one mean-value k-point, away from Γ, VASP relaxed 13 defect structures with PBEsol, and then, with r²SCAN, the best at each charge that the defect held. A relaxation stops, often at its first step in the second functional, once it is predicted to gain under 4 meV more in the first or 8 meV in the second, and that gain is counted. One that runs out of steps may have up to 50 meV left. The size correction (after Kumagai and Oba) uses a static permittivity of 8.9 to 9.5 by axis. Of three sites it is on the one that is lowest at a charge of +1, by 0.13 and 0.19 eV in PBEsol. Its other charges were started only there, and on another site its levels may differ.", "Aligned by the mean electrostatic potential, HSE06's valence-band top lies 0.80 eV below r²SCAN's, and its conduction-band bottom 0.07 eV above r²SCAN's, whose gap is 4.99 eV with the supercell's settings. Unless it is said below, a deep level stays put while those edges move, so its depth changes by that edge's shift.", "The formation energies and levels are from single points in our DFT code with r²SCAN, at the same k-point, on the structures that VASP relaxed: the perfect cell's and the defect's at charges of +1, 0 and −1. The elements' energies are our DFT code's too, as the chemical potentials are. The structures, the spins, the orbitals that decide which states count, the trapped electron's binding and the band masses are VASP's. So are r²SCAN's own gap and band edges above.", "The level (+1/0) isn't settled: at a charge of 0, the search for a trapped electron found only one that has at most a quarter of its orbital on any one atom, and whose depth this method can't give. Such a carrier can still be a small polaron that one atom shares with its neighbours. By r²SCAN or r²SCAN+rVV10, with the self-interaction taken out, most that we examined had over two thirds of their orbital on seven atoms. It isn't known whether the defect can turn negative.", "At a charge of +1, it has 4 Al at 1.83 to 2.01 Å, where N had 4 Al at 1.80 to 1.91 Å.", "At a charge of −1 it or the atoms near it can rearrange, but the best such structure that was found misses being stable by 0.14 eV where it comes nearest: it has 3 Al at 1.82 to 1.96 Å, where N had 4 Al at 1.80 to 1.91 Å (of which 1 Al is now 2.63 Å away), and one Al atom has moved 0.7 Å away from the defect's site.", "These energies put the crystal 52 meV per atom above its competing phases of other formulas, so it is taken as level with them, which narrows the chemical potentials' range or fixes them.", "These further numbers aren't settled. A state at a charge of 0 isn't counted, since a carrier might trap itself more deeply. If it is counted, then by r²SCAN's own states, at +1, 0 and −1, (+1/0) lies 0.21 eV inside the conduction band. At a charge of 0 the search for a trapped electron found one that is bound by 0.35 eV, but only 20% of it lies on its leading atom. The distortion that traps the electron costs 2.50 eV, so that its light would peak at 3.01 eV.", "These numbers aren't settled, and are only for information. With the Fermi level at the valence-band top, the formation energy came out at 1.72 eV or less at a charge of 0. A bound isn't a run's energy, but that of the next charge with a weakly bound carrier added.", "N₂ and O₂ are taken as no richer than at 1000 K and 1 bar, and all else is at 0 K. With the Fermi level less than 4.09 eV above the valence-band top its energy is below zero, so it would form until it had pushed the Fermi level back. No growth is in equilibrium with so unstable a crystal. Its own atoms' chemical potentials are on average 0.05 eV higher than those that are used, and one element's may be many times that, which would shift the formation energies, but not the levels.", "Only the nearest neighbours are listed, so longer bonds may be left out. HSE06 often makes so wide a gap too narrow, by a few tenths of an eV or, in the widest, by over 2 eV, so levels may lie further from one edge or both than is given, and one just inside the true gap may be missed. The edges' error also passes into the formation energies of charged states, and of those with a shallow or localised carrier."]}, "run_times": {"this_property": ["Our DFT code, r²SCAN single point (41 atoms, 36 k-points): 31 s on 4 vCPUs (Intel Xeon 6975P-C).", "Our DFT code, HSE06 single point with band energies (41 atoms, 16 k-points, bands at 2 k-points): 3.2 min on 16 vCPUs (AMD EPYC).", "Our DFT code, r²SCAN single point with band energies (41 atoms, 54 k-points, bands at 4 k-points): 38 s on 4 vCPUs (AMD EPYC 9R45).", "Our DFT code, r²SCAN DFPT Γ-point phonons, permittivity and Born charges with their ground state (41 atoms, 36 k-points, further k-points of its own for the field's response): 2.4 min on 16 vCPUs (AMD EPYC).", "pydefect, finite-size charge corrections, 16 runs: 2 to 3 s each on 4 vCPUs, summing to 39 s.", "Our DFT code, r²SCAN single point, 4 runs (82 atoms, 1 k-point): from 24 s (charged cell) to 37 s on 4 vCPUs (Intel Xeon), summing to 2.0 min.", "Its runs, timed or not, include those on the perfect crystal, and any on an element, but not those behind its hull of competing phases."]}}